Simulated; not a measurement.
{"formula": "Ag2AsCl5", "space_group": "P1", "property": "spin–orbit splittings at the band edges", "method": {"name": "r²SCAN with spin–orbit coupling", "program": "dft", "known_error": "In our tests on 11 semiconductors with no atom heavier than tellurium, r²SCAN's split-off energies were typically 5% under the measured ones (in Carrier and Wei, arXiv:cond-mat/0403409), while its gaps are usually too narrow, and its spin splittings have had only one test against measurement (Sakano et al., arXiv:1205.3005)."}, "notes": ["The bands, and so the gap, were made self-consistent with spin–orbit coupling, with no atom moved.", "Coordinates of k are in the reciprocal axes of the conventional cell.", "The remaining notes are on the crystal's structure and ground state.", "r²SCAN+rVV10 puts Cu's and Ag's filled d levels too high, so such a compound's gap is typically 1 to 2 eV too narrow, and can close."], "caution": "The crystal's structure or ground state is in some doubt; see the notes after the results.", "values": {"r²SCAN_gap_without_the_coupling_eV": 2.12, "r²SCAN_gap_with_the_coupling_eV": 2.06, "valence_top_at": "near k = (0, 0.02, 0.46)", "conduction_bottom_at": "near k = (0.01, 0.22, 0.36)", "valence_spin_splitting_meV": 5, "valence_spin_splitting_coefficient_α_eV_Å": 0.11, "conduction_spin_splitting_meV": 82}, "structure": {"cell": {"a": 4.001, "b": 6.086, "c": 8.65, "alpha": 72.06, "beta": 80.05, "gamma": 78.49}, "sites": [["Ag", "1a", 0, 0, 0], ["Ag", "1a", 0.0395, 0.4478, 1.0703], ["As", "1a", 0.3711, 0.2843, 0.5031], ["Cl", "1a", -0.0229, 0.581, 0.3854], ["Cl", "1a", 0.075, -0.0076, 0.5919], ["Cl", "1a", 0.5636, 0.7452, 0.9413], ["Cl", "1a", 0.2975, 0.3704, 0.744], ["Cl", "1a", 0.5188, 0.1421, 0.1944]], "relaxed_in": "r²SCAN+rVV10", "starting_structure": "a calculated one from the Alexandria database"}, "ground_state": {"method": "r²SCAN+rVV10", "program": "dft", "energy_above_hull_meV_per_atom": 60, "magnetic_order": "none"}, "notes_on_the_results": {"notes": ["Without the coupling, neither edge is a threefold level that lies clear of the other bands, so no split-off energy is given.", "Spins at the valence edge: the band's two branches lie 4.9 meV apart. The edge lies 0.044 Å⁻¹ from the zone-boundary point k = (0, 0, 0.5), where time reversal makes them meet, and under 1 meV higher than the band there. Near that point they part by 2αk, with a linear coefficient α of 0.11 eV Å roughly along [1 −1 0], 0.08 roughly along [2 1 0], and next to nothing at right angles to both. The edge's offset is partly in a direction with less splitting, and parts the levels only as 0.023 Å⁻¹ would at the largest α. The spins mix Rashba's pattern with Dresselhaus's. Their component along any one axis makes up at most 64% of their squared length, with each direction of k weighted by its splitting squared. Rashba's pattern makes up 51% of the spins' squared length, with the same weights.", "Spins at the conduction edge: the band's two branches lie 82 meV apart, with their spins roughly along [3 1 0]. The edge is a valley away from the k-points at which time reversal makes them meet, so it has no linear coefficient. Of such points the band comes nearest to the edge at the zone-boundary point k = (0, 0.5, 0.5), 84 meV higher, near which its branches part by 2αk, with α of 0.26 eV Å roughly along [1 −1 0] and next to nothing across it.", "The remaining notes are on the crystal's structure and ground state.", "The crystal's relaxation moved far from the starting structure."]}, "run_times": {"this_property": ["r²SCAN single point (8 atoms, 60 k-points): 14 s on 4 vCPUs (Intel Xeon).", "r²SCAN single point (8 atoms, 216 k-points): 18 s on 16 vCPUs (Intel Xeon).", "r²SCAN single point with band energies (8 atoms, 60 k-points, bands at 187 k-points): 7 s on 16 vCPUs (AMD EPYC).", "r²SCAN single point with band energies, 2 runs (8 atoms, 60 k-points): 18 s (bands at 15 k-points) and 20 s (bands at 23 k-points) on 4 vCPUs (Intel Xeon).", "r²SCAN+SOC single point with band energies (8 atoms, 60 k-points, with a search for the band edges over many further k-points): 31 s on 16 vCPUs (Intel Xeon).", "Together these used 18 vCPU-minutes."]}}